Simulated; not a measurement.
{"formula": "IrP3O9", "space_group": "P-1", "property": "electronic permittivity and Born charges", "method": {"name": "HSE06 perturbation theory, with the ions held, on the structure from r²SCAN", "program": "dft", "known_error": "In our tests of HSE06 on 19 crystals without moments, the electronic permittivity was typically 2% from the measured one, and at worst 35% too low."}, "notes": ["The indices and the reflectance, at normal incidence, hold well below the gap and above the vibrations, and the polarisability is by Clausius and Mossotti's relation. A single permittivity is a mean over directions, and the single index and the reflectance follow from the mean electronic permittivity. The principal indices are listed lowest first, and the birefringence is their spread.", "Tensors have x along a and y in the plane of a and b, and a Born tensor is that of the atom at its site's listed position, with a row for each direction of the field. An element's sites are numbered in the structure's order.", "The structure's stability wasn't tested in HSE06.", "The values leave out spin–orbit coupling.", "The remaining notes are on the crystal's structure and ground state.", "In our tests on compounds of Rh, Ir, Pd, Pt or Au with oxygen or a halogen, the gap in r²SCAN was typically 30 to 50% narrower than HSE06's, which may itself be too wide.", "With spin–orbit coupling a gap in r²SCAN is usually too narrow, so it needn't be nearer the real one than the gap without."], "structure": {"cell": {"a": 5.012, "b": 7.053, "c": 10.382, "alpha": 98.48, "beta": 92.13, "gamma": 92.15}, "sites": [["Ir", "1a", 0, 0, 0], ["Ir", "1g", 0, 0.5, 0.5], ["P", "2i", 0.2363, 0.3076, 0.2303], ["P", "2i", 0.4767, 0.0478, 0.8202], ["P", "2i", 0.4997, 0.3349, 0.6411], ["O", "2i", 0.0858, 0.2925, 0.3505], ["O", "2i", 0.0904, 0.2688, 0.1003], ["O", "2i", 0.1873, 0.0789, 0.8429], ["O", "2i", 0.2042, 0.3538, 0.6254], ["O", "2i", 0.3297, 0.8779, 0.0689], ["O", "2i", 0.3385, 0.6613, 0.4769], ["O", "2i", 0.3807, 0.5133, 0.2387], ["O", "2i", 0.452, 0.8608, 0.3062], ["O", "2i", 0.485, 0.1721, 0.2305]], "relaxed_in": "r²SCAN", "starting_structure": "a calculated one from the Materials Project"}, "values": {"electronic_permittivity": 2.65, "refractive_index": 1.63, "principal_refractive_indices": [1.566, 1.645, 1.671], "birefringence": 0.105, "reflectance_below_the_gap": 0.057, "electronic_polarisability_Å3_per_formula_unit": 15.3, "electronic_permittivity_tensor": [[2.79, 0, -0.02], [0, 2.45, 0.03], [-0.02, 0.03, 2.71]], "born_charges_e": [{"site": "Ir1", "mean": 2.57, "tensor": [[2.93, 0.3, -0.15], [0.13, 1.95, 0.13], [0.31, 0.42, 2.82]]}, {"site": "Ir2", "mean": 2.67, "tensor": [[3.26, -0.31, -0.13], [-0.2, 1.91, 0.13], [-0.46, -0.04, 2.84]]}, {"site": "P1", "mean": 3.8, "tensor": [[3.53, 0.19, -0.05], [-0.28, 3.48, 1.36], [-0.22, 0.71, 4.38]]}, {"site": "P2", "mean": 3.97, "tensor": [[4.18, -0.49, 0.45], [0.26, 3.76, -1.07], [-0.57, 0.17, 3.98]]}, {"site": "P3", "mean": 4.02, "tensor": [[4.17, 0.41, -0.3], [-0.13, 4.18, -0.28], [0.58, -0.97, 3.7]]}, {"site": "O1", "mean": -1.5, "tensor": [[-1.16, 0.08, 0.75], [0.3, -0.92, -0.85], [0.83, -0.44, -2.43]]}, {"site": "O2", "mean": -1.45, "tensor": [[-0.95, -0.28, -0.52], [-0.26, -1.25, -0.97], [-0.53, -0.81, -2.16]]}, {"site": "O3", "mean": -1.52, "tensor": [[-2.32, -0.17, 0.65], [-0.33, -0.83, 0.42], [0.9, 0.21, -1.39]]}, {"site": "O4", "mean": -1.53, "tensor": [[-2.38, 0.49, -0.45], [0.58, -1.07, 0.38], [-0.82, 0.51, -1.15]]}, {"site": "O5", "mean": -1.48, "tensor": [[-2.08, 0.24, -0.99], [0.22, -0.81, 0.3], [-0.73, 0.05, -1.55]]}, {"site": "O6", "mean": -1.48, "tensor": [[-2.03, -0.61, 0.79], [-0.45, -1.0, 0.3], [0.59, 0.39, -1.42]]}, {"site": "O7", "mean": -1.73, "tensor": [[-1.3, -0.83, -0.33], [-0.75, -2.35, -0.84], [-0.39, -0.72, -1.55]]}, {"site": "O8", "mean": -1.99, "tensor": [[-1.11, 0.04, 0.03], [-0.04, -2.79, 1.59], [0.1, 1.44, -2.06]]}, {"site": "O9", "mean": -1.72, "tensor": [[-1.66, 0.95, 0.11], [0.94, -2.32, -0.47], [0.34, -0.73, -1.18]]}]}, "ground_state": {"method": "r²SCAN", "program": "dft", "energy_above_hull_meV_per_atom": 0, "magnetic_order": "none"}, "run_times": {"this_property": ["HSE06 single point (26 atoms, 18 k-points): 26 s on 16 vCPUs (AMD EPYC).", "HSE06 DFPT permittivity and Born charges with their ground state (26 atoms, 18 k-points): 8.2 min on 32 vCPUs (AMD EPYC).", "Together these used 4.5 vCPU-hours."]}}